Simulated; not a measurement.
{"formula": "BaSiO3", "space_group": "P-1", "property": "spin–orbit splittings at the band edges", "method": {"name": "r²SCAN with spin–orbit coupling", "program": "dft", "known_error": "In our tests on 11 semiconductors with no atom heavier than tellurium, r²SCAN's split-off energies were typically 5% under the measured ones (in Carrier and Wei, arXiv:cond-mat/0403409), while its gaps are usually too narrow, and its spin splittings have had only one test against measurement (Sakano et al., arXiv:1205.3005)."}, "notes": ["The bands, and so the gap, were made self-consistent with spin–orbit coupling, with no atom moved.", "The crystal has an inversion, which with time reversal keeps every level twofold, so no band's spins are split.", "Coordinates of k are in the reciprocal axes of the conventional cell.", "The remaining notes are on the crystal's structure and ground state.", "The gap in r²SCAN is typically 20 to 30% too narrow, by our tests."], "caution": "The crystal's structure or ground state is in some doubt; see the notes after the results.", "structure": {"cell": {"a": 7.253, "b": 7.297, "c": 10.148, "alpha": 83.79, "beta": 69.52, "gamma": 75.51}, "sites": [["Ba", "2i", 0.1025, 0.4141, 0.1566], ["Ba", "2i", 0.249, 0.2607, 0.5067], ["Ba", "2i", 0.2701, 0.9133, 0.8454], ["Si", "2i", 0.1717, 0.8742, 0.2087], ["Si", "2i", 0.2662, 0.7685, 0.4748], ["Si", "2i", 0.4858, 0.4521, 0.7877], ["O", "2i", 0.0119, 0.2256, 0.7693], ["O", "2i", 0.107, 0.6405, 0.5521], ["O", "2i", 0.147, 0.057, 0.107], ["O", "2i", 0.185, 0.9243, 0.3603], ["O", "2i", 0.2523, 0.5188, 0.8811], ["O", "2i", 0.3312, 0.8799, 0.5727], ["O", "2i", 0.3916, 0.7233, 0.1322], ["O", "2i", 0.4081, 0.3708, 0.2422], ["O", "2i", 0.4819, 0.6391, 0.3644]], "relaxed_in": "r²SCAN", "starting_structure": "a calculated one from the Alexandria database"}, "values": {"r²SCAN_gap_without_the_coupling_eV": 4.93, "r²SCAN_gap_with_the_coupling_eV": 4.93, "valence_top_at": "near k = (0.12, −0.12, 0.33)", "conduction_bottom_at": "Γ", "valence_spin_splitting_meV": 0, "valence_spin_splitting_coefficient_α_eV_Å": 0, "conduction_spin_splitting_meV": 0, "conduction_spin_splitting_coefficient_α_eV_Å": 0}, "ground_state": {"method": "r²SCAN", "program": "dft", "energy_above_hull_meV_per_atom": 28, "magnetic_order": "none"}, "notes_on_the_results": {"notes": ["Without the coupling, neither edge is a threefold level that lies clear of the other bands, so no split-off energy is given.", "The remaining notes are on the crystal's structure and ground state.", "The crystal lies 28 meV per atom above another structure of this formula, one from the Materials Project in space group C2/c.", "Another structure of this formula, one from the Materials Project in space group P2_12_12_1, lies 13 meV per atom below the crystal."]}, "run_times": {"this_property": ["r²SCAN+SOC single point with band energies (30 atoms, 24 k-points, with a search for the band edges over many further k-points): 35 s on 16 vCPUs (AMD EPYC)."]}}